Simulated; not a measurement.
{"formula": "C11H14ClNO2", "space_group": "P2_1", "property": "band gap", "method": {"name": "HSE06, without phonons or spin–orbit coupling, but for the values that name the coupling", "program": "dft", "known_error": "In our tests on crystals of molecules or rare-gas atoms, HSE06's gap was 2 to 4.6 eV narrower than our G₀W₀'s and 3.8 narrower than one measured band gap, though 0.3 above one edge of absorption."}, "notes": ["HSE06's band edges were sought on its k-mesh, at points where the ground state's bands lie at or near their edges, and where its own levels pointed to a narrower gap. So a place that symmetry doesn't fix is usually taken from those bands, and is only rough.", "Coordinates of k are in the reciprocal axes of the conventional cell."], "values": {"band_gap_eV": 5.1, "gap_type": "indirect", "valence_top_at": "near k = (0.04, 0.46, 0.48)", "conduction_bottom_at": "near k = (0.36, 0, −0.47)", "least_direct_gap_eV": 5.23, "least_direct_gap_at": "near k = (0.06, 0.46, 0.45)", "band_gap_with_spin_orbit_eV": 5.1}, "structure": {"cell": {"a": 10.628, "b": 4.684, "c": 11.381, "beta": 109.92}, "sites": [["C", "2a", 0.0063, 0, 0.3238], ["C", "2a", 0.1068, 0.3619, 0.7788], ["C", "2a", 0.133, 0.4396, 0.9031], ["C", "2a", 0.1354, 0.8248, 0.3536], ["C", "2a", 0.1788, 0.7757, 0.2402], ["C", "2a", 0.1832, 0.1458, 0.752], ["C", "2a", 0.2324, 0.3041, 0.9993], ["C", "2a", 0.2492, 0.9748, 0.4531], ["C", "2a", 0.2826, 0.0069, 0.847], ["C", "2a", 0.3059, 0.0879, 0.9699], ["C", "2a", 0.4565, 0.9202, 0.6272], ["H", "2a", -0.0035, 0.2115, 0.4729], ["H", "2a", 0.0242, 0.2139, 0.2937], ["H", "2a", 0.0762, 0.6112, 0.9255], ["H", "2a", 0.1036, 0.6522, 0.1687], ["H", "2a", 0.1191, 0.6172, 0.3897], ["H", "2a", 0.1658, 0.0846, 0.6559], ["H", "2a", 0.1933, 0.9782, 0.1989], ["H", "2a", 0.2546, 0.3693, 0.0954], ["H", "2a", 0.2729, 0.6579, 0.2681], ["H", "2a", 0.3182, 0.5916, 0.5314], ["H", "2a", 0.3411, 0.837, 0.8266], ["H", "2a", 0.4348, 0.1003, 0.6781], ["H", "2a", 0.476, 0.4927, 0.4207], ["H", "2a", 0.4938, 0.2537, 0.3066], ["O", "2a", 0.0282, 0.5222, 0.5654], ["O", "2a", 0.265, 0.2364, 0.4506], ["N", "2a", 0.3337, 0.8064, 0.5392], ["Cl", "2a", 0.4317, 0.9183, 0.089]], "relaxed_in": "r²SCAN+rVV10", "starting_structure": "a measured one from the Crystallography Open Database"}, "ground_state": {"method": "r²SCAN+rVV10", "program": "dft", "energy_above_hull_meV_per_atom": 189, "band_gap_eV": 4.3, "magnetic_order": "none"}, "notes_on_the_results": {"notes": ["Spin–orbit coupling doesn't change the gap in r²SCAN on this structure, and so is taken not to change HSE06's."]}, "run_times": {"this_property": ["HSE06 single point with band energies (58 atoms, 12 k-points, bands at 10 k-points): 63 s on 16 vCPUs (AMD EPYC).", "r²SCAN single point, 2 runs (58 atoms): 9 s (24 k-points) and 18 s (72 k-points) on 16 vCPUs (AMD EPYC).", "r²SCAN single point with band energies, 3 runs (58 atoms, 24 k-points): from 20 s (bands at 40 k-points) to 30 s (bands at 57 k-points) on 16 vCPUs (AMD EPYC), summing to 79 s.", "r²SCAN+SOC single point with band energies (58 atoms, 24 k-points, with a search for the band edges over many further k-points): 2.3 min on 16 vCPUs (AMD EPYC).", "Together these used 81 vCPU-minutes.", "Of these, the runs added for a study of the band edges with spin–orbit coupling (methods run: r²SCAN, r²SCAN+SOC) used 65 vCPU-minutes.", "A calculation may also rest on runs that weren't added for it."]}}